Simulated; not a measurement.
{"formula": "Ba3MgTa2O9", "space_group": "P-3m1", "property": "relaxed structure and ground state", "method": {"name": "r²SCAN+rVV10", "program": "dft", "spin_orbit_shift_from": {"band gap": "r²SCAN+rVV10+SOC", "formation energy": "r²SCAN+rVV10+SOC"}, "in_general": "The crystal is relaxed with density functional theory in a plane-wave PAW code, using r²SCAN+rVV10, with spin. That is r²SCAN, a meta-GGA functional, with the nonlocal rVV10 term for dispersion forces. DFT starts from a learned potential's guess (PET-MAD or PET-OMat) where that lies near the starting structure, and from the starting structure too where the guess goes far. A few collinear magnetic orders are tried wherever a moment survives, and the relaxation keeps the starting symmetry unless such an order lowers it. All this is at 0 K, for perfectly ordered crystals, without zero-point energy, spin–orbit coupling or a Hubbard U."}, "structure": {"cell": {"a": 5.76, "c": 7.079}, "sites": [["Ba", "1a", 0, 0, 0], ["Ba", "2d", "1/3", "2/3", 0.3364], ["Mg", "1b", 0, 0, 0.5], ["Ta", "2d", "1/3", "2/3", 0.8228], ["O", "3e", 0.5, 0, 0], ["O", "6i", 0.1715, 0.8285, 0.6748]], "relaxed_in": "r²SCAN+rVV10", "starting_structure": "a measured one from the Crystallography Open Database", "before_relaxation": {"space_group": "P-3m1", "cell": {"a": 5.774, "c": 7.094}, "sites": [["Ba", "1a", 0, 0, 0], ["Ba", "2d", "1/3", "2/3", 0.335], ["Mg", "1b", 0, 0, 0.5], ["Ta", "2d", "1/3", "2/3", 0.8224], ["O", "3e", 0.5, 0, 0], ["O", "6i", 0.1708, 0.8292, 0.6748]]}}, "values": {"volume_Å3_per_atom": 13.56, "density_g_per_cm3": 7.69, "formation_energy_eV_per_atom": -3.382, "cohesive_energy_eV_per_atom": 6.77, "band_gap_eV": 3.88, "least_direct_gap_eV": 4.05, "formation_energy_with_spin_orbit_eV_per_atom": -3.38, "band_gap_with_spin_orbit_eV": 3.8, "magnetic_order": "none"}, "measured": ["Measured at an unlisted temperature: a = 5.774 Å and c = 7.094 Å (Lufaso, Chemistry of Materials, 2004; COD 4000400). The relaxed volume is 0.7% smaller. In the measured cell, the relaxed fractional coordinates put every atom within 0.01 Å of its measured place."], "notes_on_the_results": {"notes": ["Relaxed Ba₃MgTa₂O₉: space group P-3m1, 15 atoms in the primitive cell, 13.56 Å³ per atom, 7.69 g/cm³", "Neighbours: Ba1 has 12 O (6 at 2.87 and 6 at 2.88 Å) [BaO₁₂ cuboctahedron]. Ba2 has 12 O (6 at 2.88, 3 at 2.89 and 3 at 2.90 Å) [BaO₁₂ cuboctahedron]. Mg has 6 O at 2.11 Å [MgO₆ octahedron]. Ta has 6 O (3 at 1.93 and 3 at 2.08 Å) [TaO₆ octahedron]. O1 has 2 Ta at 2.08 Å (180° apart) and 4 Ba (2 at 2.88 and 2 at 2.90 Å). O2 has 1 Ta at 1.93 Å, 1 Mg at 2.11 Å and 4 Ba (1 at 2.87, 2 at 2.88 and 1 at 2.89 Å). The shortest Ba–Ta distance is 3.44 Å and Ba–Mg 3.52 Å.", "Formation energy: −3.382 eV per atom, from bcc Ba (space group Im-3m), hcp Mg (space group P6_3/mmc), bcc Ta (space group Im-3m) and O₂ molecules.", "Magnetism: no moments survive from a start with parallel spins.", "Band gap (r²SCAN+rVV10): 3.88 eV, indirect, from A to Γ. The least direct gap is 4.05 eV, at Γ.", "Band gap in r²SCAN+rVV10, with spin–orbit coupling: 3.80 eV, against 3.88 eV without it. With it the least direct gap is 3.91 eV.", "In r²SCAN+rVV10 the coupling raises the formation energy by 0.002 eV per atom, to −3.380."]}, "run_times": {"this_calculation": ["r²SCAN+rVV10 single point, 3 runs (15 atoms): from 7 s (36 k-points) to 33 s (4×4×4 k-mesh, spin-polarised) on 4 vCPUs, summing to 51 s.", "r²SCAN+rVV10 relaxation (15 atoms, 4×4×4 k-mesh, 7 steps): 66 s on 16 vCPUs (AMD EPYC).", "r²SCAN+rVV10 single point with band energies, 2 runs (15 atoms, 4×4×4 k-mesh): 7 s (bands at 7 k-points) and 10 s (bands at 39 k-points) on 4 vCPUs (AMD EPYC).", "r²SCAN+rVV10+SOC single point with band energies (15 atoms, 36 k-points, bands at 9 k-points): 43 s on 4 vCPUs (AMD EPYC).", "Together these used 25 vCPU-minutes."]}}